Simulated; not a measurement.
{"formula": "YCuO2", "space_group": "R-3m", "property": "point defect", "of": {"defect": "Cu on Y's site"}, "method": {"name": "r²SCAN supercell at one k-point, searched from several starting structures in PBEsol, relaxed in VASP, given its energies by single points in our DFT code, corrected for its size, and set against HSE06's band edges", "program": "VASP 6.6.1 for the supercells' structures, with our DFT code for their energies, our DFT code for the band edges and the permittivity, and pydefect 0.10.1 for the correction", "known_error": "This sort of defect wasn't checked systematically, but donors' levels deeper than 0.1 eV were 0.4 eV from measured ones on average, and anion vacancies' 0.6 eV; formation energies were 0.5 eV off for Schottky and Frenkel pairs, nearly all in halides, and a like calculation of neutral oxygen vacancies was 0.8 eV off. All those tests but the oxygen vacancies' had VASP's energies for the supercells, and not our DFT code's. The cells weren't relaxed again in our DFT code, which would usually change the energies only slightly. A capture's relaxation and emission peak are more sensitive to that."}, "notes": ["The remaining notes are on the crystal's structure and ground state.", "r²SCAN binds monovalent Cu in oxides too weakly against divalent Cu and the metal, by about 0.1 eV for each Cu atom in our test against measurement. So it makes Cu₂O unstable against CuO and Cu, though the real one is stable.", "r²SCAN puts Cu's and Ag's filled d levels too high, so such a compound's gap is typically 0.8 to 1.5 eV too narrow, and can close."], "caution": "Some of these results are doubtful; see the notes after them.", "structure": {"cell": {"a": 3.533, "c": 17}, "sites": [["Y", "3a", 0, 0, 0], ["Cu", "3b", 0, 0, 0.5], ["O", "6c", 0, 0, 0.3936]], "relaxed_in": "r²SCAN", "starting_structure": "a calculated one from the Materials Project"}, "values": {"host_band_gap_eV": 3.92, "stable_charges": null, "transition_levels": [{"charges": "0/-1", "above_valence_band_eV": null, "below_conduction_band_eV": null}, {"charges": "-1/-2", "above_valence_band_eV": 1.88, "below_conduction_band_eV": 2.04}, {"charges": "-2/-4", "above_valence_band_eV": null, "below_conduction_band_eV": null}], "formation_energy_with_fermi_level_at_valence_band_top_eV": {"0": null, "-1": 2.8, "-2": 4.68, "-4": null}, "formation_energy_with_fermi_level_in_mid_gap_eV": 0.76, "growth_for_these_energies": {"favours_the_defect": "most", "chemical_potentials_from_elements_at_0_K_eV": {"Cu": 0.0, "Y": -7.37}, "in_equilibrium_with": ["the phases into which the crystal would decompose, in its place", "solid CuO from the Materials Project"]}, "unpaired_electrons": {"0": 2, "-1": 1, "-2": 0, "-4": 0}, "capture_of_a_carrier": {"charge_before": -1, "captures": "electron", "zero_phonon_line_eV": 2.04, "relaxation_energy_eV": null, "mean_phonon_energy_meV": null, "huang_rhys_factor": null, "classical_barrier_to_nonradiative_capture_eV": null, "emission_peak_if_radiative_eV": null, "emission_width_at_300_K_eV": null}}, "ground_state": {"method": "r²SCAN", "program": "our DFT code", "energy_above_hull_meV_per_atom": 21, "magnetic_order": "none"}, "notes_on_the_results": {"notes": ["Charges from 0 to −4 were calculated, in a supercell of 64 atoms whose images lie 9.9 Å apart. There, at one mean-value k-point, away from Γ, VASP relaxed a range of defect structures with PBEsol, and then, with r²SCAN, the best at each charge that the defect held. A relaxation stops, often at its first step in the second functional, once it is predicted to gain under 4 meV more in the first or 8 meV in the second, and that gain is counted. One that runs out of steps may have up to 50 meV left. The size correction (after Kumagai and Oba) uses a static permittivity of 7.7 to 11.7 by axis.", "Aligned by the mean electrostatic potential, HSE06's valence-band top lies 0.73 eV below r²SCAN's, and its conduction-band bottom 0.23 eV above r²SCAN's, whose gap is 2.95 eV with the supercell's settings. Unless it is said below, a deep level stays put while those edges move, so its depth changes by that edge's shift.", "The formation energies and levels are from single points in our DFT code with r²SCAN, at the same k-point, on the structures that VASP relaxed: the perfect cell's and the defect's at charges of 0, −1, −2, −3 and −4. The elements' energies are our DFT code's too, as the chemical potentials are. The structures, the spins, the orbitals that decide which states count, the trapped hole's binding and the relaxation that follows a capture are VASP's. So are r²SCAN's own gap and band edges above, and the energy by which the perfect crystal traps a carrier, which therefore compares only roughly with the energies here. The further structures were compared by VASP's energies too.", "The level (−2/−4) is where those two charges cross, but the charge −3 may be stable between them, since the search for a trapped hole found only one that has at most a quarter of its orbital on any one atom, and whose depth this method can't give. Such a carrier can still be a small polaron that one atom shares with its neighbours. By r²SCAN or r²SCAN+rVV10, with the self-interaction taken out, most that we examined had over two thirds of their orbital on seven atoms. The charge of −2 may not be stable at all, since the state at a charge of −3 may lie lower.", "At a charge of −2, it has 3 O at 2.06 Å, where Y had 6 O at 2.28 Å (of which 3 O are now 3.37 to 3.40 Å away), and lies 1.2 Å off the site. At a charge of −1, with one unpaired electron and 63% of the atoms' spin on one Cu, it has 6 O at 2.02 to 2.46 Å, where Y had 6 O at 2.28 Å. At a charge of 0, with two unpaired electrons and 38% of the atoms' spin on one Cu, it has 6 O at 2.17 Å, where Y had 6 O at 2.28 Å. At a charge of −4, it has 3 O at 2.06 Å, where Y had 6 O at 2.28 Å (of which 3 O are now 3.37 to 3.41 Å away), and lies 1.2 Å off the site, and 3 Cu atoms have moved 0.6 to 0.7 Å off their sites.", "These energies put the crystal 21 meV per atom above its competing phases of other formulas, which is within the functional's error, so it is taken as level with them, which narrows the chemical potentials' range or fixes them.", "At a charge of −1 the defect can capture an electron from the conduction-band bottom, which frees 2.04 eV. The energy that the atoms then give to phonons is too sensitive to the small forces that were left on the initial structure, so it isn't given, and nor is what follows from it. Any error in HSE06's gap passes into these energies. The electron is taken from its band's edge, though by this method it first traps itself in this crystal, by perhaps 0.69 eV, which would lower the zero-phonon line by as much.", "Where Cu has a partly filled d or f shell, its levels are less sure, since r²SCAN misplaces such a shell. No run was made at a positive charge, since the search stops where PBEsol shows no level of the defect's own for more holes, so such a state isn't ruled out. Its structures include those of a second search, for the crystal's doping limits, which chooses its own starting structures and charges. That search found the best at a charge of −1. Each of those new best structures, as PBEsol had it, was also relaxed at the charges beside its own, which gave no clearly lower state in which the defect holds its charge. Such a structure was kept in place of the first search's only if r²SCAN put it over 0.05 eV lower, both with and without the size correction and the band edges' moves. As a check on the capture, its final charge was relaxed in r²SCAN from the initial charge's structure. It ended in another structure, 0.54 eV above the state that is counted, or 0.56 eV above it with the size correction.", "This method gives each carrier all of its band edge's move from r²SCAN to HSE06, or none of it, though a carrier may really take a part. Carriers that several atoms near the defect share are given none, which may leave the calculated state too low at a charge of 0. So the energy at a charge of 0 turns on that, and isn't settled. That leaves the list of stable charges and the level (0/−1) unsettled.", "A state at a charge of −3 isn't counted, since a carrier might trap itself more deeply. At a charge of −3 the search for a trapped hole found one that is bound, but only 20% of it lies on its leading atom.", "These numbers aren't settled, and are only for information. The charges that came out stable are 0, −1, −2 and −4. With the Fermi level at the valence-band top, the formation energy came out at 1.58 eV at a charge of 0. Counted from the valence-band top, the runs put the level (0/−1) at 1.22 eV.", "O₂ is taken as no richer than at 1000 K and 1 bar, and all else is at 0 K. With the Fermi level near enough to the conduction-band bottom its energy is below zero, so it would form until it had pushed the Fermi level back.", "The size correction reaches 2.1 eV, so the energy at a charge of −4 is less sure. By this method, the last electron at a charge of −4 is bound hardly more deeply, if at all, than one that traps itself in the perfect crystal, which gains perhaps 0.69 eV with its self-interaction avoided. So it may belong or pass to the host, and that charge may not be stable. Each charge's spin was chosen in PBEsol, at a k-point that splits degenerate levels, so a higher one may be the true one. Only the nearest neighbours are listed, so longer bonds may be left out. HSE06 often makes so wide a gap too narrow, by a few tenths of an eV or, in the widest, by over 2 eV, so levels may lie further from one edge or both than is given, and one just inside the true gap may be missed. The edges' error also passes into the formation energies of charged states, and of those with a shallow or localised carrier.", "Another form of this crystal is 1 meV per atom lower, so this one may be unstable to a distortion that this supercell can't hold.", "At one or more charges, the potentials at the distant atoms, on which the correction for the supercell's size is aligned, disagree among themselves. So that correction is unusually uncertain there, and the values that it's likeliest to spoil aren't given."]}, "run_times": {"this_property": ["Our DFT code, r²SCAN single point, 7 runs: from 4 s (4 atoms, 196 k-points) to 89 s (64 atoms, 1 k-point, spin-polarised) on 4 vCPUs, summing to 6.2 min.", "Our DFT code, HSE06 single point with band energies, 2 runs (4 atoms, 196 k-points): 15 s (bands at 1 k-point) and 17 s (bands at 3 k-points) on 16 vCPUs (AMD EPYC).", "Our DFT code, r²SCAN single point with band energies (4 atoms, 320 k-points, bands at 4 k-points): 4 s on 4 vCPUs (AMD EPYC).", "Our DFT code, r²SCAN DFPT Γ-point phonons, permittivity and Born charges with their ground state (4 atoms, 256 k-points, further k-points of its own for the field's response): 19 s on 4 vCPUs (AMD EPYC).", "pydefect, finite-size charge corrections, 34 runs: 2 to 4 s each on 4 vCPUs, summing to 95 s.", "A calculation may also rest on runs that weren't added for it.", "Its runs, timed or not, include those on the perfect crystal, and any on an element, but not those behind its hull of competing phases."]}}